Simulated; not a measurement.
{"formula": "GdMnO3", "space_group": "Pnma", "property": "sound speeds, the Debye temperature, and rough estimates of the thermal conductivity", "method": {"name": "Christoffel's equation for sound, starting from the crystal as relaxed in r²SCAN+D3", "program": "dft", "run_in": "r²SCAN+D3", "by_quantity": ["Debye temperature, longitudinal speed of sound, transverse speed of sound: r²SCAN+D3, from the elastic constants"], "in_general": "The elastic constants, from strained cells in the ground state's own method, give the speeds and the Debye temperature. Cahill's model gives the conductivity of a glass, and Slack's formula a rough one for the crystal, with no scattering calculated and the anharmonicity guessed from Poisson's ratio. In our test on 51 measured crystals, with r²SCAN's elastic constants, Slack's was typically off by a factor of 2.6, either way. The ground state's own program gives the stresses. Our own scripts fit the elastic constants to them, and apply the published formulas.", "caveats": ["The ground state's runs didn't search the filling of the open d or f shell, so a state of lower energy, perhaps with a gap, may have been missed."]}, "values": {"longitudinal_sound_speed_of_a_polycrystal_in_km/s": 5.79, "shear_sound_speed_of_a_polycrystal_in_km/s": 3.01, "Debye_mean_of_the_sound_speeds_in_km/s": 3.33, "highest_sound_speed_in_any_direction_in_km/s": 6.49, "lowest_sound_speed_in_any_direction_in_km/s": 2.04, "acoustic_impedance_of_a_polycrystal_in_MRayl": 43.6, "Debye_temperature_from_the_elastic_constants_in_K": 440, "least_lattice_thermal_conductivity_at_300_K_by_Cahill's_model_in_W/(m_K)": 1.11, "lattice_thermal_conductivity_at_300_K_by_Slack's_formula_in_W/(m_K)": null}, "structure": {"cell": {"a": 5.803, "b": 7.441, "c": 5.313}, "sites": [["Gd", "4c", 0.0778, 0.25, 0.483], ["Mn", "4a", 0, 0, 0], ["O", "4c", 0.4689, 0.25, 0.6036], ["O", "8d", 0.1787, 0.5503, 0.7061]], "relaxed_in": "r²SCAN+D3", "starting_structure": "a measured one from the Crystallography Open Database"}, "notes_on_the_results": {"notes": ["Sound, from the elastic constants by the DFT code's r²SCAN+D3: in a polycrystal 5.79 km/s lengthwise and 3.01 in shear, from a bulk modulus of 162 GPa, a shear modulus of 68.2 GPa and a density of 7.53 g/cm³. Its acoustic impedance is 43.6 MRayl.", "The three waves' speeds in km/s are 4.70, 3.61 and 3.28 along a; 6.38, 3.61 and 3.32 along b; 5.96, 3.32 and 3.28 along c. Over all directions they range from 2.04 to 6.49.", "Debye temperature: 440 K, from a mean speed of 3.33 km/s, which is over the single crystal's directions and weights the slowest waves most.", "Cahill's model gives 1.11 W/(m K) at 300 K for the conductivity that its lattice would have as a glass, which is roughly the least that it could have.", "In r²SCAN+D3 it is a metal, whose electrons carry and scatter heat, so Slack's estimate is left out."]}, "run_times": {"this_calculation": ["r²SCAN+D3 relaxation in a fixed cell for the elastic constants, 7 runs (20 atoms, 880 k-points, spin-polarised): from 7.8 min (6 steps) to 18 min (7 steps) on 16 vCPUs, summing to 85 min."]}}